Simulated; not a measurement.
{"formula": "Ni3(PO4)(P2O7)", "space_group": "P2_1/c", "property": "refractive index and optical absorption", "method": {"name": "r²SCAN+U by independent particles, moved to HSE06's gap, without excitons, local fields, phonons or spin–orbit coupling", "program": "dft", "known_error": "We have no test on magnets, and in our tests on 54 other crystals with direct gaps over 1.2 eV, it missed the refractive index measured below the gap by 3% on average."}, "notes": ["HSE06 can hold up moments and open a false gap in a compound that is really a metal, as many with one d electron or a mixed valence are.", "The onsets share the error of HSE06's gap. In our tests on 44 magnetic insulators of 3d metals, HSE06 missed the measured gap, mostly an edge of absorption, by 0.7 eV on average, and was usually too wide.", "Coordinates of k are in the reciprocal axes of the conventional cell.", "The remaining notes are on the crystal's structure and ground state.", "In our tests on oxides of divalent Mn or Ni, the gap in r²SCAN with a U was mostly too narrow, by up to 1.8 eV.", "r²SCAN+U can choose the wrong magnetic order, or give one to a crystal that really has none."], "caution": "Some of these results are doubtful; see the notes after them.", "structure": {"cell": {"a": 9.633, "b": 9.359, "c": 10.075, "beta": 120.47}, "sites": [["Ni", "4e", 0.0845, 0.1257, 0.2645], ["Ni", "4e", 0.0977, 0.6351, 0.6027], ["Ni", "4e", 0.2675, 0.1333, 0.6254], ["P", "4e", 0.1151, 0.6677, 0.9336], ["P", "4e", 0.2339, 0.0799, 0.9217], ["P", "4e", 0.4052, 0.0567, 0.2501], ["O", "4e", 0.0415, 0.2366, 0.5719], ["O", "4e", 0.0773, 0.0105, 0.9134], ["O", "4e", 0.1023, 0.7304, 0.7865], ["O", "4e", 0.1175, 0.506, 0.9391], ["O", "4e", 0.228, 0.2421, 0.9361], ["O", "4e", 0.2429, 0.7402, 0.0829], ["O", "4e", 0.2446, 0.0048, 0.2396], ["O", "4e", 0.2488, 0.0282, 0.7903], ["O", "4e", 0.3775, 0.0235, 0.0798], ["O", "4e", 0.4066, 0.2157, 0.2717], ["O", "4e", 0.4522, 0.0274, 0.6392]], "relaxed_in": "r²SCAN+U (U = 2.4 eV on Ni)", "starting_structure": "a calculated one from the Materials Project"}, "values": {"refractive_index_at_long_wavelengths": 2.34, "electronic_permittivity": 5.49, "refractive_index_at_589_nm": 1.48, "refractive_index_at_589_nm_by_polarisation": {"along b": 1.2, "nearly perpendicular to the bc plane": 1.54, "at 5° from c": 1.72}, "birefringence_at_long_wavelengths": 0.729, "birefringence_at_589_nm": 0.528, "abbe_number": null, "onset_of_direct_absorption_at_1_per_μm_eV": 1.02, "onset_above_band_gap_eV": 0.0, "onset_of_direct_absorption_at_10_per_μm_eV": 1.09, "direct_absorption_at_589_nm_per_μm": 9.3, "efficiency_of_an_ideal_solar_cell_0.5_μm_thick_by_direct_absorption_percent": 31.5}, "ground_state": {"method": "r²SCAN+U", "program": "dft", "energy_above_hull_meV_per_atom": 69, "magnetic_order": "antiferromagnetic"}, "notes_on_the_results": {"notes": ["Every transition is moved up by 0.68 eV, which makes the least direct gap 1.02 eV, as in HSE06. That is also its band gap.", "The transition across r²SCAN+U's least direct gap, at the zone-boundary point k = (0.5, 0, 0), is weak: its Kane energy 2|p|²/m is 0.02 eV, as a mean over polarisations. No transition at that point up to 3.0 eV higher has a mean Kane energy of 1 eV. But absorption is strong just above that gap, so the transition across the least direct gap doesn't describe the edge.", "The polarisations' onsets lie close together: their spread, from where one reaches 1 per μm to where all do, is 0.04 eV.", "Up to 8 eV, the mean ε₂, smoothed by 0.1 eV, has peaks of 9.9 at 1.2 eV and 1.1 at 5.5 eV.", "Light of 589 nm lies above the direct gap, so the index there is the real part of a complex one, which we haven't tested and which can change fast with the wavelength. The mean index rises by 0.0903 from 656 to 486 nm, for an Abbe number of 5.3, which doesn't count, since the crystal absorbs at or near those wavelengths.", "Sunlight (AM1.5G) offers 47.2 mA/cm² above the band gap of 1.02 eV, of which a film 500 nm thick on a mirror, with no reflection at its front, absorbs 46.9. With only the radiative loss of a perfect absorber with that gap, a film's efficiency would be 31.5%. That is as uncertain as the absorption near the edge.", "The shift exceeds the gap that it corrects, so the strength of the absorption near the edge is uncertain. Where that absorption is strong, the index is uncertain too, even at long wavelengths. In a magnet one shift for all transitions is crude, and those within an ion's own shell, which colour many such crystals, are missing."]}, "run_times": {"this_property": ["HSE06 single point with band energies (68 atoms, 8 k-points, bands at 4 k-points, spin-polarised): 3.9 min on 32 vCPUs (Intel Xeon).", "r²SCAN+U single point with independent-particle optics (68 atoms, 56 k-points, 509 bands, k·p interpolation between the k-points, spin-polarised): 17 min on 16 vCPUs (Intel Xeon).", "r²SCAN+U single point with independent-particle optics (68 atoms, 56 k-points, 1 k-point for the optics, 136 empty bands, spin-polarised): 19 min on 16 vCPUs (Intel Xeon).", "Together these used 12 vCPU-hours."]}}